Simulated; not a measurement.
{"formula": "GaAl3As4", "space_group": "P-43m", "property": "pair of antisites", "of": {"defect": "Al and Ga on each other's sites", "charge": 0}, "method": {"name": "r²SCAN supercell, relaxed in a fixed cell", "program": "dft", "known_error": "It wasn't checked against measurement; in seven tests a larger cell changed it by up to 0.34 eV, and may change it by more where the two atoms aren't neighbours or leave their sites."}, "notes": ["Two nearby atoms of unlike elements, from among Al, As and Ga, were exchanged in a supercell of 64 atoms that repeats every 11.4 Å, and all atoms were relaxed in the fixed cell.", "Only the neutral defect was calculated, though in a crystal with a gap a charged one may cost less.", "The remaining notes are on the crystal's structure and ground state.", "The gap in r²SCAN is typically 20 to 30% too narrow, by our tests."], "caution": "Some of these results are doubtful; see the notes after them.", "values": {"energy_to_exchange_two_nearby_atoms_eV": -0.01}, "structure": {"cell": {"a": 5.677}, "sites": [["Ga", "1a", 0, 0, 0], ["Al", "3c", 0, 0.5, 0.5], ["As", "4e", 0.2504, 0.2504, 0.2504]], "relaxed_in": "r²SCAN", "starting_structure": "an ordered model of a disordered alloy, made by putting other elements into a structure from the Materials Project or the Crystallography Open Database and relaxing it with the learned potential PET-OMat"}, "ground_state": {"method": "r²SCAN", "program": "dft", "energy_above_hull_meV_per_atom": 3, "magnetic_order": "none"}, "notes_on_the_results": {"notes": ["The cheapest pair is Al–Ga (4.01 Å), whose exchange takes −0.01 eV. Since that is below zero, the crystal is lower with some atoms exchanged than in this order.", "The mean distance to the atoms that were nearest to each site goes from 2.46 to 2.46 Å with Ga on Al's site (4 As) and from 2.46 to 2.46 Å with Al on Ga's site (4 As).", "The crystal's gap in r²SCAN is 1.52 eV, and the swap leaves no level deep in it, and no free electrons or holes.", "A learned potential (PET-OMat) gave DFT its first guess, and found no other low minimum by pushing the atoms around this pair, leaving aside any in which it goes back. Further pairs were relaxed only with that potential, which puts As–Ga (2.46 Å) and Al–As (2.46 Å) higher, though it can misrank them."]}, "run_times": {"this_property": ["The learned potential PET-OMat, relaxations of a supercell with an antisite pair (64 atoms, 3 defect positions): 25 s on 16 vCPUs (AMD EPYC).", "r²SCAN relaxation in a fixed cell, 2 runs (64 atoms, 4 k-points, 3 steps): 18 to 23 s each on 16 vCPUs (AMD EPYC).", "r²SCAN single point, 3 runs (64 atoms): from 23 s (4 k-points, spin-polarised) to 62 s (3×3×3 k-mesh) on 16 vCPUs (AMD EPYC), summing to 1.9 min.", "r²SCAN single point, 2 runs (8 atoms): 4 s (32 k-points) and 8 s (6×6×6 k-mesh) on 4 vCPUs (AMD EPYC).", "Together these used 48 vCPU-minutes.", "Its runs, timed or not, include those on the perfect crystal."]}}